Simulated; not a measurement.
{"material": "I-4 Ni₃P(110) on P-3m1 Sb₂Te(0001)", "family": "joints between two conductors", "design": {"substrate": "Sb2Te", "film": "Ni3P", "fit": 1}, "method": "One abrupt interface between two stoichiometric slabs in vacuum, at 0 K, with the film strained to the substrate. Indices are on the axes of each space group's standard setting. Each crystal was relaxed beforehand in r²SCAN+rVV10 in VASP. The learned potential PET-MAD ranked its faces and endings, and with D3 chose the arrangement, and but for magnetic metals and some other magnets set the film's thinning and inner displacements and each slab's far face, which DFT holds as they are. r²SCAN+rVV10 in our DFT code (PAW, 480 eV, dipole correction) relaxed up to 6 Å on each side of the interface, and the same atoms of each slab alone, for up to three pairs of endings. The values are those of the pair with the highest work of separation less the cost of its two cuts, which is the potential's less what the bare slabs gain in DFT.", "check_against_measurements": {"summary": "The works were compared with published values for 30 pairs. The 6 pairs of solid elements, whose values rest on estimated surface energies, were 0.27 J/m² off (root mean square), but the 24 of a metal on a carbide, nitride or boride, mostly measured as liquid drops and then raised by 28% (the median by which the solid metals' calculated surface energies exceed their liquids' measured surface tensions), were 1.3 J/m² too high on average, and their differences hardly beat predicting none (1.15 against 1.26 J/m²). The work functions of 41 faces, nearly all of elements, were 0.31 eV off, and 0.11 eV too low on average. Works between other compounds, and the distance, are unchecked. About a fifth of the library was added after this comparison: most of its magnets, ordered alloys and semimetals, every crystal of over 24 atoms, and those with Pr, Nd or a noble gas.", "properties": {"work of separation": {"bar": "missed, with an error in a change of 1.18 J/m², against a bar of 0.45 and 1.44 for predicting no change", "least_change_taken_as_resolved": "1.45 J/m²"}, "contact potential": {"bar": "missed, with an error in a change of 0.41 eV, against a bar of 0.30 and 0.82 for predicting no change", "least_change_taken_as_resolved": "0.45 eV"}}}, "warnings": ["Nothing tests how far the two crystals would react in time, or whether this interface could be grown. Other faces, endings or oxygen contents can give very different values."], "caution": "Some of these results are doubtful; see the notes after them.", "substrate": {"formula": "Sb2Te", "space_group": "P-3m1", "lattice_lengths_A": [4.316, 4.316, 17.768], "face": "(0001)", "cells_in_the_ending": 1, "outer_planes_before_relaxing": "Sb, Sb at 1.5 Å", "on_the_relaxed_bare_face": "each element's outermost atom lies at a depth of 0.0 Å for Sb and 7.9 Å for Te", "bare_work_function_eV": 4.35}, "film": {"formula": "Ni3P", "space_group": "I-4", "lattice_lengths_A": [8.844, 8.844, 4.317], "face": "(110)", "cells_in_the_ending": 1, "outer_planes_before_relaxing": "Ni₂, NiP at 0.4 Å, P at 1.0 Å, Ni at 1.3 Å", "on_the_relaxed_bare_face": "each element's outermost atom lies at a depth of 0.0 Å for Ni and 0.2 Å for P", "note": "The lattice lengths are the unstrained crystal's, and the bare levels the strained film's.", "bare_work_function_eV": 4.89}, "fit": "3 cells of Ni₃P(110) on 5 of Sb₂Te(0001), with [001] along [11-20], in 80.7 Å² and 141 atoms; the film is strained by +0.0% and −0.4% in the plane and +0.4% along its normal", "values": {"work_of_separation_J_per_m2": 1.19, "shortest_distance_across_A": 2.48, "contact_potential_eV": 0.54}, "standard_errors": {"contact_potential_eV": 0.07}, "definitions": {"work_of_separation_J_per_m2": "The energy to part the interface into two relaxed slabs, with the film still strained.", "shortest_distance_across_A": "The shortest distance between an atom of the substrate and one of the film.", "contact_potential_eV": "The film's work function less the substrate's, on the bare faces that join.", "standard_errors": "Rough allowances for tied endings, a field in a slab, charge in r²SCAN's bands or a semimetal's gap on the k-mesh. They aren't statistical, and leave out the method's own error."}, "search": ["the learned potential PET-MAD, with D3's dispersion, relaxed 32 placings of 2 pairs of endings, and has a work of separation of 1.30 J/m² for this one", "Sb₂Te ends, before relaxing and in one cell of its face, in Sb, Sb at 1.5 Å", "Ni₃P ends, before relaxing and in one cell of its face, in Ni₂, NiP at 0.4 Å, P at 1.0 Å, Ni at 1.3 Å"], "other_endings": ["in the same DFT with Sb₂Te ending in Te, Sb at 1.7 Å, which ranks 0.24 J/m² behind: contact potential +0.48 eV and work of separation 0.95 J/m², with a bare work function of 4.41 eV for Sb₂Te and Ni–Te nearest across (its joined cell's furthest atom, of Te, moved 0.63 Å)"], "bonding": "shortest distance across 2.48 Å (Ni–Sb, the film's atom first); contacts within 1.17 times their covalent radii and 0.7 Å of both atoms' shortest: Ni–Sb 12.4 per nm² at 2.48–3.05 Å", "structure": {"cell_A": [[4.316, 0.0, 0.0], [-2.158, 18.688, 0.0], [0.0, 0.0, 43.2]], "symbols": "Te Sb Te Sb Te Sb Sb Sb Sb Te Sb Te Sb Te Sb Sb Sb Sb Te Sb Te Sb Te Sb Sb Sb Sb Te Sb Te Sb Te Sb Sb Sb Sb Te Sb Te Sb Te Sb Sb Sb Sb Ni Ni P Ni P Ni Ni Ni Ni Ni Ni P Ni P Ni Ni Ni Ni P Ni P Ni Ni Ni Ni Ni Ni P Ni P Ni Ni Ni Ni P Ni P Ni Ni Ni Ni Ni Ni P Ni P Ni Ni Ni Ni P Ni P Ni Ni Ni Ni Ni Ni P Ni P Ni Ni Ni Ni P Ni P Ni Ni Ni Ni Ni Ni P Ni P Ni Ni Ni Ni P Ni P Ni Ni Ni Ni Ni Ni P Ni P Ni Ni", "substrate_atoms": 45, "positions_from_the_learned_potential_A": [[0.0, 2.49, 7.52], [2.16, 1.25, 9.2], [0.0, 0.0, 11.17], [0.0, 2.49, 13.09], [2.16, 1.25, 14.78], [0.0, 0.0, 17.33], [0.09, 2.46, 18.89], [2.3, 1.2, 21.02], [0.3, 0.16, 22.88], [2.16, 6.23, 7.52], [0.0, 4.99, 9.2], [2.16, 3.74, 11.17], [2.16, 6.23, 13.09], [0.0, 4.98, 14.78], [2.16, 3.74, 17.33], [2.19, 6.24, 18.84], [0.08, 4.98, 20.9], [2.33, 3.71, 22.35], [0.0, 9.97, 7.52], [2.16, 8.73, 9.2], [0.0, 7.48, 11.17], [0.0, 9.97, 13.09], [2.16, 8.72, 14.78], [0.0, 7.48, 17.33], [-0.03, 9.97, 18.86], [1.89, 8.64, 21.16], [-0.31, 7.33, 22.67], [2.16, 13.71, 7.52], [0.0, 12.46, 9.2], [2.16, 11.21, 11.17], [2.16, 13.7, 13.09], [0.0, 12.46, 14.78], [2.16, 11.21, 17.33], [2.1, 13.74, 18.87], [-0.29, 12.4, 21.0], [1.76, 11.24, 22.58], [0.0, 17.44, 7.52], [2.16, 16.2, 9.2], [0.0, 14.95, 11.17], [0.0, 17.44, 13.09], [2.16, 16.2, 14.78], [0.0, 14.95, 17.33], [0.03, 17.43, 18.86], [2.19, 16.29, 21.17], [0.06, 14.87, 22.55], [1.06, 7.89, 35.67], [2.04, 5.5, 35.63], [3.21, 7.27, 35.5], [0.97, 3.21, 35.39], [3.14, 3.75, 35.07], [-0.03, 5.58, 34.59], [-0.12, 8.12, 33.6], [2.02, 6.87, 33.54], [2.02, 4.48, 33.23], [-0.14, 3.26, 33.11], [-0.08, 5.88, 32.21], [3.03, 7.75, 31.87], [0.87, 8.15, 31.29], [3.19, 4.19, 31.34], [2.01, 6.0, 30.97], [1.05, 3.59, 30.92], [3.23, 7.75, 29.62], [-0.15, 5.37, 29.61], [1.06, 7.17, 29.21], [2.98, 3.23, 29.24], [0.83, 3.62, 28.66], [2.06, 5.47, 28.34], [2.09, 8.12, 27.46], [-0.1, 6.89, 27.33], [-0.25, 4.52, 27.0], [1.96, 3.24, 26.87], [2.09, 5.89, 25.96], [1.02, 7.77, 25.59], [3.15, 8.28, 25.02], [0.89, 4.21, 25.14], [-0.12, 6.06, 24.84], [3.03, 3.65, 24.73], [-1.1, 14.12, 35.67], [-0.11, 11.73, 35.63], [1.06, 13.5, 35.5], [3.12, 9.44, 35.39], [0.98, 9.98, 35.07], [2.12, 11.81, 34.59], [2.04, 14.35, 33.6], [-0.14, 13.1, 33.54], [-0.14, 10.71, 33.23], [2.02, 9.49, 33.11], [2.08, 12.11, 32.21], [0.87, 13.98, 31.87], [-1.28, 14.38, 31.29], [1.03, 10.42, 31.34], [-0.15, 12.22, 30.97], [-1.11, 9.82, 30.92], [1.04, 13.99, 29.59], [2.04, 11.61, 29.61], [-1.12, 13.41, 29.19], [0.9, 9.45, 29.26], [3.07, 9.85, 28.68], [-0.06, 11.72, 28.35], [-0.14, 14.37, 27.42], [2.0, 13.13, 27.33], [2.04, 10.76, 27.03], [-0.05, 9.47, 26.93], [-0.05, 12.2, 25.99], [-1.3, 13.99, 25.54], [0.86, 14.49, 24.95], [-1.04, 10.44, 25.2], [2.05, 12.18, 24.86], [1.08, 9.83, 24.75], [3.22, 1.66, 35.67], [2.04, 17.96, 35.63], [1.06, 1.04, 35.5], [0.97, 15.67, 35.39], [-1.18, 16.21, 35.07], [-0.03, 18.04, 34.59], [2.04, 1.89, 33.6], [4.17, 0.64, 33.54], [2.02, 16.94, 33.23], [-0.14, 15.72, 33.11], [-0.08, 18.34, 32.21], [0.87, 1.52, 31.87], [3.03, 1.93, 31.29], [-1.13, 16.65, 31.34], [2.01, 18.45, 30.97], [1.05, 16.05, 30.92], [1.02, 1.53, 29.6], [-0.15, 17.83, 29.61], [3.17, 0.94, 29.2], [-1.31, 15.68, 29.23], [0.86, 16.08, 28.65], [2.05, 17.94, 28.33], [-0.18, 1.9, 27.43], [1.95, 0.66, 27.34], [-0.22, 16.98, 27.0], [2.01, 15.71, 26.85], [2.01, 18.41, 25.96], [2.93, 1.57, 25.56], [0.75, 2.01, 24.97], [0.95, 16.68, 25.15], [-0.19, 18.46, 24.76], [-1.18, 16.03, 24.67]], "relaxed_positions_A": [[0.0, 2.49, 7.52], [2.16, 1.25, 9.2], [0.0, 0.0, 11.17], [0.0, 2.49, 13.09], [2.16, 1.25, 14.78], [0.0, 0.0, 17.33], [0.04, 2.47, 18.9], [2.3, 1.16, 21.11], [0.26, 0.18, 23.01], [2.16, 6.23, 7.52], [0.0, 4.99, 9.2], [2.16, 3.74, 11.17], [2.16, 6.23, 13.09], [0.0, 4.98, 14.78], [2.16, 3.74, 17.33], [2.18, 6.23, 18.84], [0.08, 4.97, 20.94], [2.32, 3.68, 22.38], [0.0, 9.97, 7.52], [2.16, 8.73, 9.2], [0.0, 7.48, 11.17], [0.0, 9.97, 13.09], [2.16, 8.72, 14.78], [0.0, 7.48, 17.33], [-0.0, 9.96, 18.86], [1.85, 8.6, 21.24], [-0.31, 7.29, 22.73], [2.16, 13.71, 7.52], [0.0, 12.46, 9.2], [2.16, 11.21, 11.17], [2.16, 13.7, 13.09], [0.0, 12.46, 14.78], [2.16, 11.21, 17.33], [2.13, 13.74, 18.87], [-0.34, 12.36, 21.06], [1.74, 11.2, 22.64], [0.0, 17.44, 7.52], [2.16, 16.2, 9.2], [0.0, 14.95, 11.17], [0.0, 17.44, 13.09], [2.16, 16.2, 14.78], [0.0, 14.95, 17.33], [0.01, 17.42, 18.85], [2.2, 16.33, 21.33], [0.04, 14.84, 22.61], [1.06, 7.89, 35.75], [2.05, 5.5, 35.7], [3.21, 7.27, 35.57], [0.97, 3.22, 35.46], [3.14, 3.75, 35.14], [-0.03, 5.58, 34.66], [-0.12, 8.12, 33.67], [2.02, 6.87, 33.61], [2.02, 4.48, 33.3], [-0.14, 3.26, 33.18], [-0.08, 5.88, 32.28], [3.03, 7.75, 31.94], [0.87, 8.16, 31.36], [3.19, 4.19, 31.41], [2.01, 6.0, 31.04], [1.05, 3.59, 30.99], [3.24, 7.75, 29.68], [-0.14, 5.37, 29.67], [1.06, 7.17, 29.27], [3.0, 3.22, 29.29], [0.86, 3.62, 28.71], [2.08, 5.47, 28.39], [2.1, 8.11, 27.52], [-0.11, 6.89, 27.38], [-0.22, 4.52, 27.05], [1.99, 3.26, 26.91], [2.1, 5.89, 26.01], [1.02, 7.78, 25.63], [3.15, 8.28, 25.07], [0.9, 4.21, 25.17], [-0.12, 6.06, 24.91], [3.05, 3.63, 24.75], [-1.1, 14.12, 35.75], [-0.11, 11.73, 35.7], [1.06, 13.5, 35.57], [3.13, 9.44, 35.46], [0.98, 9.98, 35.14], [2.12, 11.81, 34.66], [2.04, 14.35, 33.67], [-0.14, 13.1, 33.61], [-0.14, 10.71, 33.3], [2.02, 9.49, 33.18], [2.08, 12.11, 32.28], [0.87, 13.98, 31.94], [-1.28, 14.38, 31.36], [1.03, 10.42, 31.41], [-0.14, 12.23, 31.04], [-1.11, 9.82, 30.99], [1.04, 13.99, 29.65], [2.04, 11.61, 29.68], [-1.12, 13.41, 29.25], [0.91, 9.44, 29.32], [3.08, 9.85, 28.74], [-0.05, 11.72, 28.41], [-0.14, 14.38, 27.47], [2.0, 13.12, 27.39], [2.03, 10.75, 27.1], [-0.06, 9.47, 26.98], [-0.06, 12.19, 26.06], [-1.3, 13.97, 25.59], [0.86, 14.48, 25.01], [-1.07, 10.44, 25.27], [2.03, 12.18, 24.92], [1.05, 9.86, 24.84], [3.22, 1.66, 35.75], [2.05, 17.96, 35.7], [1.06, 1.04, 35.57], [0.97, 15.67, 35.46], [-1.18, 16.21, 35.14], [-0.03, 18.04, 34.66], [2.04, 1.89, 33.67], [4.17, 0.64, 33.61], [2.02, 16.94, 33.3], [-0.14, 15.72, 33.18], [-0.08, 18.34, 32.28], [0.87, 1.52, 31.94], [3.03, 1.93, 31.36], [-1.13, 16.65, 31.41], [2.01, 18.45, 31.04], [1.05, 16.05, 30.99], [1.03, 1.53, 29.66], [-0.15, 17.82, 29.66], [3.18, 0.94, 29.26], [-1.31, 15.68, 29.29], [0.87, 16.08, 28.7], [2.06, 17.94, 28.37], [-0.16, 1.9, 27.49], [1.97, 0.65, 27.39], [-0.2, 16.98, 27.04], [2.02, 15.71, 26.89], [2.03, 18.41, 26.0], [2.96, 1.58, 25.63], [0.78, 2.01, 25.03], [0.97, 16.68, 25.19], [-0.18, 18.46, 24.87], [-1.18, 16.02, 24.72]], "largest_force_eV_per_A": 0.024}, "notes_on_the_results": {"warnings": ["Sb₂Te has few states at its Fermi level, which its faces, strain or doping can therefore move, and it's calculated without spin–orbit coupling. On this k-mesh its slab shows a gap of 0.14 eV, within which that level is unsure, and the standard errors allow half of it."]}, "run_times": ["structure search with the learned potential PET-MAD and D3 (141 atoms): 263 s on 16 vCPUs (AMD EPYC).", "r²SCAN+rVV10 relaxation of a slab in our DFT code, 5 runs (45 to 141 atoms): 42 to 570 s each on 16 vCPUs (AMD EPYC, Intel Xeon).", "r²SCAN+rVV10 single point of a slab in our DFT code, 3 runs (96 to 141 atoms): 341 to 918 s each on 60 vCPUs (Intel Xeon).", "r²SCAN+rVV10 single point of a slab in our DFT code, 2 runs (45 atoms): 128 to 374 s each on 16 vCPUs (AMD EPYC, Intel Xeon)."]}